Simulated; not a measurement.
{"formula": "Rb3Ce2ThSe6", "space_group": "C2/m", "property": "orbital make-up of the electronic states", "method": {"name": "r²SCAN+rVV10, with Löwdin's projections of the states", "program": "our DFT code", "known_error": "In our tests on 61 crystals, our DFT code and VASP agreed within 0.05 eV on a centre and 1 point on a share nine times in ten, but another choice of orbitals often changes a share by 10 to 60% of itself, and typically moves a centre by 0.1 eV, or by 0.3 for an early metal's d and 0.7 for a metal's p."}, "notes": ["Our DFT code projects the states on free atoms' orbitals, made orthogonal by Löwdin's method, and our own script averages over energy, so counts and shares are approximate.", "A shell's centre is the mean energy of the middle 80% of its filled states, over all its element's atoms, and its marks are the means around their 10% and 90% points. Its count includes its share of the bonds, so a formally empty shell has one too.", "Energies are from the Fermi level, and states are counted down to −12 eV, or −17 for Rb 4p, Ce 5d, Th 6d and Se 4p. A shell may have gaps between its marks, so its centre is a mean and needn't be a level. Weight in a distant band can pull a mark far out, and the centre too.", "Densities of states are of both spins, and are converged to about 5%, except beside narrow peaks and in dips. Those at the Fermi level are averaged over about 0.1 eV, so beside a steep edge they take in its tail.", "The empty d shell of Rb isn't projected on, though those of Ca, Sr and Ba are. So the other atoms' figures take in part of that weight, and can read up to about a fifth higher than they would beside one of those three.", "The rest of the states lies in shells that aren't named, such as most elements' outer s, or in no orbital, as between the atoms. Most metals' empty p shells aren't projected on, so their neighbours' counts and shares take in part of that weight.", "The d shells of Ce and Th are wide enough to take in part of the neighbours' states, so their weight in the filled states and at the Fermi level can be too high.", "The f shell of Th is empty in the free atom, so its count is mixed in from other states, and its weight in the filled states and at the Fermi level depends much on the projection.", "The remaining notes are on the crystal's structure and ground state.", "r²SCAN leaves the 4f electron of trivalent Ce at the Fermi level, which can make an insulator a metal. A partly filled 4f shell has several states in r²SCAN, and a calculation can end in one that is up to 0.1 eV per atom above the lowest.", "r²SCAN+rVV10 can give a metal moments that are too large, or that the real one lacks, and can choose the wrong order."], "caution": "The crystal's structure or ground state is in some doubt; see the notes after the results.", "values": {"filled_shells": {"Rb 4p": {"electrons_per_atom": 6.0, "centre_eV": -12.79, "lower_mark_eV": -13.2, "upper_mark_eV": -12.6}, "Ce 5d": {"electrons_per_atom": 1.7, "centre_eV": null, "lower_mark_eV": null, "upper_mark_eV": -1.7}, "Ce 4f": {"electrons_per_atom": 1.3, "centre_eV": -0.9, "lower_mark_eV": -2.6, "upper_mark_eV": -0.4}, "Th 6d": {"electrons_per_atom": 2.3, "centre_eV": null, "lower_mark_eV": null, "upper_mark_eV": -2.3}, "Th 5f": {"electrons_per_atom": 0.6, "centre_eV": -3.38, "lower_mark_eV": -4.1, "upper_mark_eV": -2.4}, "Se 4p": {"electrons_per_atom": 4.8, "centre_eV": -3.9, "lower_mark_eV": -4.8, "upper_mark_eV": -3.2}}, "states_at_the_fermi_level_per_eV_per_atom": null, "mean_states_per_eV_per_atom_in_ranges_from_the_fermi_level": {"−1.5 to 0 eV": 0.17, "−0.3 to 0 eV": 0.28, "0 to 0.3 eV": 1.31, "0 to 1.5 eV": 2.23}, "shares_at_the_fermi_level_percent": {"Ce 4f": 56, "Ce 5d": 19, "Th 6d": 11, "Se 4p": 3, "Th 5f": 3, "the rest": 7}, "states_at_the_fermi_level_per_eV_per_atom_of_its_element": null}, "structure": {"cell": {"a": 7.554, "b": 13.075, "c": 8.301, "beta": 107.65}, "sites": [["Rb", "2a", 0, 0, 0], ["Rb", "4g", 0, 0.3307, 0], ["Ce", "4h", 0, 0.1662, 0.5], ["Th", "2d", 0, 0.5, 0.5], ["Se", "4i", 0.2439, 0, 0.7063], ["Se", "8j", 0.2309, 0.3372, 0.7052]], "relaxed_in": "r²SCAN+rVV10", "starting_structure": "a calculated one from the Alexandria database"}, "ground_state": {"method": "r²SCAN+rVV10", "program": "our DFT code", "energy_above_hull_meV_per_atom": 16, "magnetic_order": "antiferromagnetic", "kind_of_order_is_decided_in_this_method": false}, "notes_on_the_results": {"notes": ["Part of Ce 5d lies far down, among the s bands, which pull its lower mark down to −11.8 eV, and can pull its centre too, which comes out at −4.59 eV, so neither is given as a value.", "Part of Th 6d lies far down, among the s bands, which pull its lower mark down to −12.6 eV, and can pull its centre too, which comes out at −5.00 eV, so neither is given as a value.", "No value is given for the states at the Fermi level, since the states vary too steeply with energy there for an average to describe them.", "Within 1.5 eV of the Fermi level the density of states, per eV and atom and averaged over about 0.1 eV, is highest (4.93) at +1.20 eV. It stays above half of that from +0.98 to +1.43 eV. Unaveraged, it is under 0.002, as in a gap or a very light band, from about −2.88 to −0.88 eV.", "These states are calculated without spin–orbit coupling, which would split Ce 4f, Rb 4p, Se 4p, Th 5f and Th 6d.", "The remaining notes are on the crystal's structure and ground state.", "The magnetic order is undecided, since the lowest states are too close to rank with confidence.", "The ground state's Fermi level lies about 0.3 eV above a gap of about 0.5 eV, with 2 electrons between them for every 24 atoms."]}, "run_times": {"this_property": ["Our DFT code, r²SCAN+rVV10 single point with density of states (24 atoms, 108 k-points, 500-point k-mesh for the density of states, spin-polarised): 24 min on 16 vCPUs (Intel Xeon)."]}}